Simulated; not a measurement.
{"formula": "BaZnBe2(BO3)2F2", "space_group": "P-3", "property": "quasiparticle band gap", "method": {"name": "G₀W₀ from r²SCAN with the DFT code's correction for the incomplete basis and the self-energy's off-diagonal terms, without phonons or spin–orbit coupling, but for the values that name the coupling", "program": "The DFT code, with the basis correction and the off-diagonal terms from", "known_error": "In our tests on 8 compounds of Zn, G₀W₀ from r²SCAN with the basis correction and the self-energy's diagonal alone missed 4 measured band gaps by 0.3 eV on average (by 11% in the median) and by 0.6 at worst, and was too wide in 3 and too narrow in 1. It lay from 0.13 eV below to 1.20 eV above the 4 measured optical gaps, which excitons can lower, and differed from them by 18% in the median. Spin–orbit coupling was included in those tests. This record also has the off-diagonal terms, which usually narrow the gaps of Zn's oxides. With them and with spin–orbit coupling, in 3 compounds of Zn, G₀W₀ from r²SCAN missed 3 measured band gaps by 0.2 eV on average (by 9% in the median) and by 0.3 at worst, and was too wide in 2 and too narrow in 1."}, "notes": ["For the gap with spin–orbit coupling, each band edge is moved as the coupling moves it in r²SCAN.", "Excitons absorb light below this gap: by some tens of meV in a covalent semiconductor, by up to several tenths of an eV in an oxide, and by 1 to 4 eV where molecular ions or separate groups, such as NO₂⁻ or VO₄³⁻, hold them."], "structure": {"cell": {"a": 4.598, "c": 7.686}, "sites": [["Ba", "1a", 0, 0, 0], ["Zn", "1b", 0, 0, 0.5], ["Be", "2d", "1/3", "2/3", 0.2758], ["B", "2d", "1/3", "2/3", 0.6715], ["O", "6g", 0.0263, 0.375, 0.6719], ["F", "2d", "1/3", "2/3", 0.0652]], "relaxed_in": "r²SCAN", "starting_structure": "a calculated one from the Open Quantum Materials Database"}, "values": {"band_gap_eV": 8.73, "gap_type": "indirect", "valence_top_at": "L", "conduction_bottom_at": "Γ", "least_direct_gap_eV": 8.99, "least_direct_gap_at": "Γ", "numerical_error_eV": 0.25, "quasiparticle_weight_at_valence_top": 0.81, "quasiparticle_weight_at_conduction_bottom": 0.86, "gap_between_the_same_states_in_r²SCAN_eV": 5.95, "gap_between_the_same_states_with_bare_exchange_eV": 16.9, "band_gap_with_spin_orbit_eV": 8.73, "least_direct_gap_with_spin_orbit_eV": 8.98}, "ground_state": {"method": "r²SCAN", "program": "dft", "energy_above_hull_meV_per_atom": 0, "band_gap_eV": 5.95, "magnetic_order": "none"}, "notes_on_the_results": {"notes": ["On 64 k-points, with the screening and the empty bands cut off at 100 eV, G₀W₀'s gap is an unconverged 8.22 eV between the two states that form the edges with the basis correction, but before the bands mix. Extrapolating the mesh, from 32 and 64 points, changes that by 0.00 eV. The DFT code's own correction for the incomplete basis, taken from two further runs on that finer mesh, one without it and one with it and with the program's own choice of bands and screening cutoff, changes it by +0.61 eV. The self-energy's off-diagonal terms, which let the bands mix, are from one more run on that mesh, and change the gap by −0.10 eV. The numerical error is about ±0.25 eV, mostly from the basis. The basis's share of that error isn't measured for this crystal, but is taken as 40% of the correction, and at least 0.25 eV. That of the mixing isn't estimated, and is left out.", "Leaving out phonons usually makes so wide a gap wider than the real one, but G₀W₀ itself can fall short here, and the two errors then partly cancel: against measured gaps with the phonons' narrowing removed, G₀W₀ from r²SCAN (with an extrapolated basis) was 0.3 eV too narrow in MgO and 0.9 in LiF.", "Where r²SCAN mixes Zn's filled 3d levels into the valence top, the off-diagonal terms can undo part of that and raise the top, though no second code has checked by how much.", "The weights Z, the gaps between the same states and any remark on the bands' order are for the states before they mix.", "The compact d levels of Zn converge very slowly with the basis in GW, so where they form a band edge, the gap rests on the DFT code's correction for that basis, and may be off by a few tenths of an eV. Its accuracy isn't established for Zn, where the error may be larger.", "Spin–orbit coupling changes r²SCAN's gap by under 0.02 eV.", "The quasiparticle equation is linearised, but for the off-diagonal terms' effect, which is the difference between its roots with and without them. The weights Z are from the runs without the basis correction.", "The DFT code gives the quasiparticle levels and their correction for the basis, and our own scripts extrapolate them in k-points and interpolate them onto a denser mesh of k-points."]}, "run_times": {"this_property": ["G₀W₀@r²SCAN quasiparticle energies with their ground state (14 atoms, 32 k-points, 361 bands, 100 eV screening cutoff): 31 s on 4 vCPUs (Intel Xeon).", "G₀W₀@r²SCAN quasiparticle energies with their ground state (14 atoms, 4×4×4 k-mesh, 361 bands, 100 eV screening cutoff): 12 s on 16 vCPUs (AMD EPYC).", "r²SCAN single point with band energies (14 atoms, 75 k-points, bands at 10 k-points): 11 s on 4 vCPUs (Intel Xeon).", "G₀W₀@r²SCAN quasiparticle energies without the basis correction, with their ground state (14 atoms, 4×4×4 k-mesh, 361 bands, 100 eV screening cutoff): 1.9 min on 4 vCPUs (Intel Xeon).", "G₀W₀@r²SCAN quasiparticle energies with the basis correction, with their ground state (14 atoms, 4×4×4 k-mesh, 239 bands, 101 eV screening cutoff): 2.7 min on 4 vCPUs (Intel Xeon).", "G₀W₀@r²SCAN quasiparticle energies with the basis correction and off-diagonal terms, with their ground state (14 atoms, 4×4×4 k-mesh, 239 bands, 101 eV screening cutoff): 50 s on 4 vCPUs (Intel Xeon).", "r²SCAN+SOC single point with band energies (14 atoms, 75 k-points, with a search for the band edges over many further k-points): 6 s on 16 vCPUs (AMD EPYC).", "Together these used 30 vCPU-minutes."]}}